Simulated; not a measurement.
{"formula": "AgAsSe2", "space_group": "R-3m", "property": "surface energy and band edges", "of": {"face": "(1 0 -1 4)", "termination": "AgAsSe2, with AgAsSe2 at 2.78 Å beneath it as cut"}, "method": {"name": "r²SCAN on a slab, with HSE06 for the band edges that are marked so", "program": "dft", "known_error": "In our tests on ten faces, ionisation energies were on average 0.4 eV off in HSE06 and 0.8 in r²SCAN, and up to 1.1 and 1.7 too low (MgO), and seven faces' affinities 0.3 and 0.4 eV off on average, and up to 0.9 and 1.2; the surface energy is untested."}, "notes": ["The cut breaks 6.5 Ag–Se (2.83 Å) and 6.5 As–Se (2.73 Å) bonds per nm², for the two new faces together.", "The slab is bare and stoichiometric. A learned potential (PET-OMat) chose its cut and starting positions, from which r²SCAN relaxed it, with its middle held. A reconstruction may have been missed.", "The remaining notes are on the crystal's structure and ground state.", "A real form can lie above another if it is made at high pressure or temperature. DFT can also misrank two forms, as r²SCAN puts rutile above anatase, and hcp Co above bcc.", "r²SCAN puts Cu's and Ag's filled d levels too high, so such a compound's gap is typically 0.6 to 1.1 eV too narrow, and can close."], "caution": "The crystal's structure or ground state is in some doubt; see the notes after the results.", "structure": {"cell": {"a": 3.893, "c": 19.609}, "sites": [["Ag", "3a", 0, 0, 0], ["As", "3b", 0, 0, 0.5], ["Se", "6c", 0, 0, 0.2455]], "relaxed_in": "r²SCAN", "starting_structure": "a measured one from the Crystallography Open Database", "slab": {"atoms": 32, "thickness_A": 22.2, "surface_cell": {"a": 3.89, "b": 7.93, "gamma": 90.0}}}, "values": {"surface_energy_J_per_m2": 0.24, "ionisation_energy_eV": 4.39, "electron_affinity_eV": 4.28, "ionisation_energy_hse06_eV": 4.53, "electron_affinity_hse06_eV": 4.16, "gap_at_face_eV": 0.11, "tensile_surface_stress_averaged_over_directions_N_per_m": 0.3, "outer_atoms_move_out_from_slab_middle_A": {"Se": -0.02, "Ag": -0.02, "As": -0.07}}, "ground_state": {"method": "r²SCAN", "program": "dft", "energy_above_hull_meV_per_atom": 69, "magnetic_order": "none"}, "notes_on_the_results": {"notes": ["The remaining notes are on the crystal's structure and ground state.", "The crystal lies 69 meV per atom above another structure of this formula, one built by analogy with a form of AgAsS₂, in space group R-3."]}, "run_times": {"this_property": ["The learned potential PET-OMat, first guess at the structure, which DFT may not use (4 atoms): 13 s on 4 vCPUs (Intel Xeon).", "The learned potential PET-OMat, screening and relaxations of candidate slabs, 4 runs (at most 128 atoms): from 41 s (1 face) to 2.2 min (13 faces) on 16 vCPUs (AMD EPYC), summing to 5.0 min.", "r²SCAN relaxation in a fixed cell, 9 runs (cell with vacuum): from 30 s (28 atoms, 16 k-points, 5 steps) to 3.4 min (40 atoms, 12 k-points, 12 steps) on 16 vCPUs (Intel Xeon), summing to 13 min.", "r²SCAN single point, 8 runs (cell with vacuum): from 38 s (24 atoms, 32 k-points) to 1.8 min (40 atoms, 72 k-points) on 16 vCPUs (Intel Xeon), summing to 7.9 min.", "r²SCAN single point, 5 runs: from 24 s (4 atoms, 416 k-points) to 2.0 min (4 atoms, 2,448 k-points) on 4 vCPUs (Intel Xeon), summing to 4.9 min.", "r²SCAN single point with band energies, 4 runs (cell with vacuum): from 56 s (32 atoms, 32 k-points, bands at 26 k-points) to 2.7 min (40 atoms, 72 k-points, bands at 20 k-points) on 16 vCPUs (Intel Xeon), summing to 6.8 min.", "r²SCAN single point with band energies, 2 runs (4 atoms, bands at 1 k-point): 7 s (196 k-points) and 8 s (256 k-points) on 4 vCPUs (Intel Xeon).", "HSE06 single point with band energies (4 atoms, 196 k-points, bands at 8 k-points): 17 s on 16 vCPUs (AMD EPYC).", "HSE06 single point, 3 runs: from 10 s (4 atoms, 196 k-points) to 2.5 min (24 atoms, 15 k-points, cell with vacuum) on 16 vCPUs, summing to 4.9 min.", "Together these used 10 vCPU-hours.", "These runs were for 4 cuts of its faces together."]}}